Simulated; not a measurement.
{"formula": "RbTl2MnCl6", "space_group": "P2_1/c", "property": "magnetic ordering temperature, exchange couplings and magnons", "method": {"name": "r²SCAN+U+rVV10 (U = 1.7 eV on Mn) fit to collinear orders' energies, with a classical Monte Carlo", "program": "The DFT code and UppASD 6.0.2", "known_error": "On oxides and fluorides with a U it was mostly too low, and came within a quarter of the measured ordering temperature for 7 of 9 in our first test but only 1 of 11 in a second, where it gave 0.1 to 2 times the measured one, and it was far too high for a ferromagnetic iodide."}, "notes": ["These values belong to the calculated collinear order, which may well not be the real one, and another order would have others.", "The couplings are from the energies of collinear orders, with the relaxed crystal held. 13 runs were made, in cells of up to 40 atoms. The k-meshes have 16 to 36 points.", "The Curie–Weiss temperature is much rougher than an ordering temperature, and can have the wrong sign where couplings compete.", "A coupling's neighbours are the number of such pairs that an atom of its first site has, on average.", "With the same couplings, quantum spins S would have mean-field and Curie–Weiss temperatures (S + 1)/S times as large as these classical ones.", "With a U the couplings and magnons may still be too strong. Classical spins order too low, which can hide that in the temperature.", "The values leave out spin–orbit coupling.", "The remaining notes are on the crystal's structure and ground state.", "In our tests on five chlorides and bromides, the gap in r²SCAN with a U was up to 1.5 eV too narrow.", "r²SCAN+U+rVV10 can choose the wrong magnetic order, or give one to a crystal that really has none."], "caution": "Some of these results are doubtful; see the notes after them.", "values": {"curie_temperature_K": 11, "mean_field_temperature_K": 16, "curie_weiss_temperature_K": 16, "model_keeps_the_order": true, "magnon_bandwidth_meV": 3.2, "spin_wave_stiffness_meV_Å2": 14, "exchange_stiffness_pJ_per_m": 0.08, "mean_spins_with_what_they_induce_μB": {"Mn": 4.0}, "chief_couplings": [{"pair": "Mn–Mn", "distance_Å": 7.04, "neighbours": 4, "J_meV": 0.59}, {"pair": "Mn–Mn", "distance_Å": 7.68, "neighbours": 4, "J_meV": 0.1}, {"pair": "Mn–Mn", "distance_Å": 8.2, "neighbours": 2, "J_meV": 0.73}]}, "structure": {"cell": {"a": 7.089, "b": 8.201, "c": 11.439, "beta": 120.18}, "sites": [["Rb", "2a", 0, 0, 0], ["Tl", "4e", 0.1945, 0.0691, 0.7362], ["Mn", "2d", 0.5, 0, 0.5], ["Cl", "4e", 0.1612, 0.1572, 0.4678], ["Cl", "4e", 0.2891, 0.7366, 0.9122], ["Cl", "4e", 0.4235, 0.0792, 0.2851]], "relaxed_in": "r²SCAN+U+rVV10 (U = 1.7 eV on Mn)", "starting_structure": "a calculated one from the Alexandria database"}, "ground_state": {"method": "r²SCAN+U+rVV10", "program": "dft", "energy_above_hull_meV_per_atom": 88, "magnetic_order": "ferromagnetic", "kind_of_order_is_decided_in_this_method": false}, "notes_on_the_results": {"notes": ["They are fitted to E = −Σ J e·e over pairs of unit vectors, so a positive J favours parallel spins. There are 4 couplings, out to 8.2 Å, which take in those of longer bonds. Of the couplings, 1 is too small to tell from none, and taken as none. The fit misses the energies by 0.04 meV per spin, where those energies span 2.9 meV per spin. So large a misfit could hide weak couplings that matter, so the results are rough.", "All of one atom's couplings add up to: Mn +4.24 meV.", "In the model this order is stable against every small turn, so no spiral, canting or other order lies lower.", "The magnons are from linear spin-wave theory without anisotropy. Their stiffness is the geometric mean of three principal values that run from 3.7 to 36 meV Å².", "The remaining notes are on the crystal's structure and ground state.", "The magnetic order is undecided, since the lowest states are too close to rank with confidence.", "The gap depends on the order: in r²SCAN+U+rVV10 and on the same k-points, another state, with opposed spins and no net moment, has a gap that is 0.07 eV wider."]}, "run_times": {"this_property": ["r²SCAN+U+rVV10 single point, 13 runs (spin-polarised): from 14 s to 44 s (both of those: 40 atoms, 16 k-points) on 16 vCPUs, summing to 5.9 min.", "UppASD, classical Heisenberg Monte Carlo temperature scan with the model's ground state and spin waves (2 spins and 10 couplings per cell, supercells of some thousands of spins): 30 s on 16 vCPUs (AMD EPYC).", "Together these used 1.7 vCPU-hours."]}}